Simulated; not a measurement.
{"formula": "KTe3O6F", "space_group": "R-3", "property": "dielectric response", "method": {"name": "r²SCAN perturbation theory, at 0 K", "program": "dft", "known_error": "In our tests against measurements, in r²SCAN, electronic permittivities of main-group and closed-shell compounds were typically 4% too high (65 crystals), and static ones under 20 were 4% off (85, mostly measured at room temperature)."}, "notes": ["The indices and the reflectance, at normal incidence, hold well below the gap and above the vibrations, and the polarisability is by Clausius and Mossotti's relation. A single permittivity is a mean over directions, and the single index and the reflectance follow from the mean electronic permittivity. The principal indices are listed lowest first, and the birefringence is their spread.", "Tensors have x along a and y in the plane of a and b, and a Born tensor is that of the atom at its site's listed position, with a row for each direction of the field. An element's sites are numbered in the structure's order.", "The listed frequencies are harmonic, at Γ and transverse, with each degenerate set given once. Stability away from Γ wasn't calculated.", "The values leave out spin–orbit coupling.", "The remaining notes are on the crystal's structure and ground state.", "The gap in r²SCAN is typically 20 to 30% too narrow, by our tests."], "structure": {"cell": {"a": 9.461, "c": 14.125}, "sites": [["K", "6c", 0, 0, 0.1541], ["Te", "18f", 0.018, 0.2649, 0.6291], ["O", "18f", 0.0343, 0.4749, 0.6213], ["O", "18f", 0.0363, 0.5705, 0.9204], ["F", "6c", 0, 0, 0.3431]], "relaxed_in": "r²SCAN", "starting_structure": "a measured one from the Crystallography Open Database"}, "values": {"static_permittivity": 19.7, "electronic_permittivity": 3.83, "ionic_permittivity": 15.9, "refractive_index": 1.96, "principal_refractive_indices": [1.739, 2.057, 2.057], "birefringence": 0.317, "reflectance_below_the_gap": 0.105, "electronic_polarisability_Å3_per_formula_unit": 21.1, "static_permittivity_tensor": [[27.0, 0, 0], [0, 27.0, 0], [0, 0, 5.27]], "electronic_permittivity_tensor": [[4.23, 0, 0], [0, 4.23, 0], [0, 0, 3.02]], "born_charges_e": [{"site": "K", "mean": 1.28, "tensor": [[1.24, 0.03, 0], [-0.03, 1.24, 0], [0, 0, 1.36]]}, {"site": "Te", "mean": 4.34, "tensor": [[5.6, 0.14, 1.04], [0.22, 5.04, -0.36], [0.34, 0, 2.39]]}, {"site": "O1", "mean": -2.26, "tensor": [[-2.6, 1.52, 1.02], [2.03, -3.15, -1.01], [0.44, -0.09, -1.05]]}, {"site": "O2", "mean": -1.89, "tensor": [[-1.12, 0.26, 0.13], [-0.11, -2.94, -0.48], [-0.05, -0.07, -1.6]]}, {"site": "F", "mean": -1.86, "tensor": [[-2.48, 0.3, 0], [-0.3, -2.48, 0], [0, 0, -0.61]]}], "infrared_active_frequencies_cm-1": [68, 80, 111, 116, 120, 147, 147, 164, 177, 251, 313, 317, 333, 352, 407, 426, 590, 591, 710, 734], "permittivity_that_each_adds": [0.17, 0.32, 2.21, 0.22, 0.2, 0.02, 9.13, 0.01, 0.03, 0.22, 0.22, 0.07, 0.06, 2.11, 0.02, 0.04, 0.7, 0.1, 0.03, 0.04], "other_optical_frequencies_cm-1": [64, 82, 92, 119, 123, 130, 146, 175, 207, 219, 240, 253, 280, 306, 372, 375, 455, 479, 590, 661, 663, 696], "highest_polar_longitudinal_frequency_cm-1": 752}, "ground_state": {"method": "r²SCAN", "program": "dft", "energy_above_hull_meV_per_atom": 0, "magnetic_order": "none"}, "notes_on_the_results": {"notes": ["Of the 15.9 that the ions add to the mean permittivity, 9.14 comes from the vibration at 147 cm⁻¹ (kinetic energy 62% F, 27% Te and 10% O), 2.21 from that at 111 cm⁻¹ (53% K, 22% Te and 15% O) and 2.11 from that at 352 cm⁻¹ (77% O and 15% Te). The lowest vibration that adds 0.1 or more is at 68 cm⁻¹ (52% Te, 23% O and 18% K), and adds 0.17. The polar vibrations' mean frequency, weighted by what each adds and taken over inverse squares, is 146 cm⁻¹.", "The lowest optical vibration's kinetic energy is 73% Te and 25% O, and the highest one's 93% O.", "The structure's symmetry forbids piezoelectricity."]}, "run_times": {"this_property": ["r²SCAN DFPT Γ-point phonons, permittivity and Born charges with their ground state (22 atoms, 32 k-points, further k-points of its own for the field's response): 42 s on 16 vCPUs (AMD EPYC)."]}}